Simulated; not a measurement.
{"series": "The Σ85 (920)[001] symmetric tilt boundary in fcc crystals", "what_changes": "the crystal", "about": "These values are gathered from the members' own records, and the series may have further members that aren't given here. A pair of members is compared in the methods that have both. The methods disagree on it if two put it in opposite orders, each by more than any stated margin, and it's otherwise too close to tell if one is within that margin. Signs are counted likewise. A percentage is null where the mean size is within the margin. Agreement between methods doesn't show that they're right.", "quantities": [{"quantity": "the boundary's energy, in J/m²", "methods_and_checks": ["DFT at 0 K in the DFT code, on the lowest form that a search with potentials found, but for any that was set aside. r²SCAN relaxed it, and PBEsol and RPBE are single points, scaled to their own bulk volumes. The parted faces keep the boundary's repeat, with no larger reconstruction, and may keep part of the boundary. This sort missed its lab check, of clean boundaries in metals. The median of three of our higher-energy boundaries stood for a polycrystal. The energies were measured hot, and ours are at 0 K. Works of separation are unchecked."], "members": [{"member": "Al", "r²SCAN": 0.684, "PBEsol": 0.582, "RPBE": 0.516}, {"member": "Cu", "r²SCAN": 0.98, "PBEsol": 1.026, "RPBE": 0.801}, {"member": "Rh", "r²SCAN": 1.651, "PBEsol": 1.825, "RPBE": 1.486}], "agreement": {"margin": 0.02, "all methods": {"on_each_member's_sign": {"agree": 3, "disagree": 0}, "on_each_pair's_order": {"agree": 3, "disagree": 0}}, "PBEsol against r²SCAN": {"on_each_member's_sign": {"agree": 3, "disagree": 0}, "on_each_pair's_order": {"agree": 3, "disagree": 0}, "mean_difference": 0.0393, "mean_absolute_difference_as_percent_of_the_mean_size": 9.7, "mean_absolute_difference_in_changes_between_members_as_percent_of_their_mean_size": 28.5}, "RPBE against r²SCAN": {"on_each_member's_sign": {"agree": 3, "disagree": 0}, "on_each_pair's_order": {"agree": 3, "disagree": 0}, "mean_difference": -0.171, "mean_absolute_difference_as_percent_of_the_mean_size": 15.4, "mean_absolute_difference_in_changes_between_members_as_percent_of_their_mean_size": 1.4}}}, {"quantity": "the work of separation, in J/m²", "methods_and_checks": ["DFT at 0 K in the DFT code, on the lowest form that a search with potentials found, but for any that was set aside. r²SCAN relaxed it, and PBEsol and RPBE are single points, scaled to their own bulk volumes. The parted faces keep the boundary's repeat, with no larger reconstruction, and may keep part of the boundary. This sort missed its lab check, of clean boundaries in metals. The median of three of our higher-energy boundaries stood for a polycrystal. The energies were measured hot, and ours are at 0 K. Works of separation are unchecked."], "members": [{"member": "Al", "r²SCAN": 1.62, "PBEsol": 1.77, "RPBE": 1.34}, {"member": "Cu", "r²SCAN": 2.77, "PBEsol": 2.91, "RPBE": 1.92}, {"member": "Rh", "r²SCAN": 3.91, "PBEsol": 4.18, "RPBE": 3.04}], "agreement": {"margin": 0.04, "all methods": {"on_each_member's_sign": {"agree": 3, "disagree": 0}, "on_each_pair's_order": {"agree": 3, "disagree": 0}}, "PBEsol against r²SCAN": {"on_each_member's_sign": {"agree": 3, "disagree": 0}, "on_each_pair's_order": {"agree": 3, "disagree": 0}, "mean_difference": 0.187, "mean_absolute_difference_as_percent_of_the_mean_size": 6.7, "mean_absolute_difference_in_changes_between_members_as_percent_of_their_mean_size": 5.7}, "RPBE against r²SCAN": {"on_each_member's_sign": {"agree": 3, "disagree": 0}, "on_each_pair's_order": {"agree": 3, "disagree": 0}, "mean_difference": -0.667, "mean_absolute_difference_as_percent_of_the_mean_size": 24.1, "mean_absolute_difference_in_changes_between_members_as_percent_of_their_mean_size": 25.8}}}, {"quantity": "the excess volume, in Å³/Å²", "methods_and_checks": ["DFT at 0 K in the DFT code, on the lowest form that a search with potentials found, but for any that was set aside. r²SCAN relaxed it, and PBEsol and RPBE are single points, scaled to their own bulk volumes. The parted faces keep the boundary's repeat, with no larger reconstruction, and may keep part of the boundary. This sort missed its lab check, of clean boundaries in metals. The median of three of our higher-energy boundaries stood for a polycrystal. The energies were measured hot, and ours are at 0 K. Works of separation are unchecked."], "members": [{"member": "Al", "r²SCAN": 0.42}, {"member": "Cu", "r²SCAN": 0.25}, {"member": "Rh", "r²SCAN": 0.34}]}]}